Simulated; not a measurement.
{"formula": "La4SeBr5", "space_group": "C2/m", "property": "optical response and colour of a metal", "method": {"name": "r²SCAN+rVV10", "program": "dft", "known_error": "In our tests on 21 metals, its reflectance near 633 nm missed the measured one by 4 percentage points in the median, but by 19 to 28 in copper, TiN and AuAl₂, and in an earlier test by 38 in VN."}, "notes": ["The spectrum is that of independent particles, without local fields or spin–orbit coupling. The free electrons' damping isn't calculated, but taken as 0.1 eV. The transitions between bands are smeared by 0.1 eV, and their lifetimes, which would smooth peaks and dips, are left out.", "A reflectance is a flat surface's at normal incidence, and the colour is that of its mirror reflection in daylight. They and ε are means over polarisations. The film is free-standing and has that mean ε, and the sunlight is AM1.5G. The sphere is far smaller than the wavelength, and a value for a range is a mean over photon energy.", "r²SCAN+rVV10 misplaces the f levels of La, so the transitions from or to them are unreliable.", "The lowest plasmon is taken as the first energy at which ε₁ rises through zero with an ε₂ under 2, or under 5 if that zero is sharp. The strongest peak of energy loss can lie far higher."], "structure": {"cell": {"a": 18.689, "b": 4.138, "c": 8.713, "beta": 105.9}, "sites": [["La", "4i", 0.1583, 0, 0.0824], ["La", "4i", 0.5019, 0, 0.2319], ["Se", "2a", 0, 0, 0], ["Br", "2c", 0, 0, 0.5], ["Br", "4i", 0.3311, 0, 0.1831], ["Br", "4i", 0.3287, 0, 0.6519]], "relaxed_in": "r²SCAN+rVV10", "starting_structure": "a calculated one from the Alexandria database"}, "values": {"unscreened_plasma_energy_of_free_electrons_eV": 1.72, "least_unscreened_plasma_energy_over_polarisations_eV": 0.56, "polarisation_of_plasmon_and_onset": "in the direction in which the crystal conducts best", "lowest_plasmon_eV": 2.94, "interband_onset_eV": null, "width_of_clear_window_above_plasmon_eV": 0.0, "reflectance_percent": {"450 nm": 24, "550 nm": 25, "633 nm": 41, "650 nm": 43}, "permittivity_at_633_nm": {"ε1": -1.2, "ε2": 5.1}, "interband_ε2": {"0.5 eV": 22, "0.75 eV": 20, "1 eV": 20, "1.25 eV": 13, "1.5 eV": 9.6, "2 eV": 4.7, "3 eV": 2.8, "5 eV": 1.1}, "plasmonic_quality_−ε1/ε2_at_633_nm": 0.24, "colour_CIELAB": {"L*": 60, "a*": 9, "b*": 8, "C*": 12}, "sunlight_absorbed_by_an_opaque_piece_percent": 58, "daylight_through_a_10_nm_film_percent": 65, "width_of_hyperbolic_range_eV": 0.31, "absorption_of_a_small_sphere_in_water_um2_per_um3": {"400 to 700 nm": 33, "700 to 1350 nm": 13}, "mean_interband_ε2_from_800_to_2500_nm": 17}, "ground_state": {"method": "r²SCAN+rVV10", "program": "dft", "energy_above_hull_meV_per_atom": 27, "magnetic_order": "none"}, "notes_on_the_results": {"notes": ["The free electrons' plasma energy is 1.72 eV (2.8 along b, 0.9 at 11° from a and 0.6 at 27° from c). The plasmon is given for light polarised in the direction in which the crystal conducts best. That polarisation's ε₁ first rises through zero at 0.47 eV, but with an ε₂ of 48 that is too damped to count as a plasmon. The lowest zero that is sharp, or has little loss, is the plasmon at 2.94 eV.", "Up to 8 eV, the mean ε₂ of the transitions between bands has a local peak of 25 at 0.9 eV. For light polarised in the direction in which the crystal conducts best, the ε₂ of the transitions between bands is already over 1 at 0.3 eV, the lowest energy that is looked at, so no onset is given. But it falls under 1 higher up. Counting only energies below 5 eV, it stays there longest from 3.56 eV, and that stretch ends at 5.22 eV. It is over 1 at the plasmon, so no clear window, in which it would stay under 1, opens there.", "At 633 nm, by axis, ε is −3.1 + 3.5i along a, −0.60 + 5.5i along b and −0.08 + 6.3i perpendicular to the ab plane. Depending on the polarisation, the reflectance runs from 35 to 51%, a contrast of 16 points.", "Between 0.5 and 5 eV, a small sphere of it in water absorbs with its most prominent peak at 1.99 eV, where its cross-section for each volume is 40 μm² per μm³ and ε is −2.3 + 3.0i for the polarisation that absorbs most. The sphere's plasmon needs ε₁ near −3.5 and a small ε₂.", "From 0.90 eV to 1.21 eV the crystal is hyperbolic: ε₁ is negative for one polarisation and positive for another, and in both larger in size than ε₂. The loss matters least at 1.04 eV, where ε is −13 + 8.2i along b and 17 + 7.6i nearly perpendicular to the ab plane. Its lower end is set by the positive ε₁, and just beyond it ε is 16 + 28i at 21° from c. Its upper end is set by the negative ε₁, and just beyond it ε is −6.3 + 6.3i along b."]}, "run_times": {"this_property": ["r²SCAN+rVV10 single point with independent-particle optics (10 atoms, 192 k-points, 96-point k-mesh for the optics, 183 bands, k·p interpolation between the k-points): 55 s on 16 vCPUs (Intel Xeon)."]}}